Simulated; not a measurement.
{"formula": "SnO2", "space_group": "P4_2/mnm", "property": "band gap", "method": {"name": "HSE06, without phonons or spin–orbit coupling, but for the values that name the coupling", "program": "dft", "known_error": "In our tests on 31 oxides and halides of Zn, Cd, Ga, In, Ge, Sn or Sb, HSE06's gap was nearly always narrower than the measured one, by 0.55 eV on average."}, "notes": ["The change that spin–orbit coupling makes to the gap is from HSE06 made self-consistent with it."], "values": {"band_gap_eV": 2.84, "gap_type": "direct", "valence_top_at": "Γ", "conduction_bottom_at": "Γ", "least_direct_gap_eV": 2.84, "band_gap_with_spin_orbit_eV": 2.85, "least_direct_gap_with_spin_orbit_eV": 2.85}, "measured": ["The measured band gap is about 3.59 eV, with the exciton binding energy added, at an unstated temperature, by two-photon absorption, taken here to be of the form with space group P4_2/mnm (assessed by Schleife et al., Physical Review B, 2011).", "A measured gap includes the effects of vibrations and of spin–orbit coupling, which usually narrow it, and an optical one is lower again by the exciton's binding. Where the gap is indirect, a value that isn't said to be direct or indirect may be the lowest direct gap.", "Measured: band gap 3.5 eV (approximate).", "Measured: band gap 3.3 eV (powder, diffuse-reflectance absorption edge).", "Measured: band gap 3.7 eV (rutile).", "Measured: band gap 3.5 eV (rutile).", "Measured: band gap 3.6 eV (tetragonal).", "Measured: band gap 3.6 eV (bulk)."], "structure": {"cell": {"a": 4.76, "c": 3.201}, "sites": [["Sn", "2a", 0, 0, 0], ["O", "4f", 0.3059, 0.3059, 0]], "relaxed_in": "r²SCAN", "starting_structure": "a calculated one from the Materials Project"}, "ground_state": {"method": "r²SCAN", "program": "dft", "energy_above_hull_meV_per_atom": 0, "band_gap_eV": 1.77, "band_gap_with_spin_orbit_eV": 1.77, "magnetic_order": "none"}, "notes_on_the_results": {"notes": ["The remaining notes are on the crystal's structure and ground state.", "The crystal's relaxation began in space group Pnnm with 6 atoms in the primitive cell, and ended within 0.03 Å of the higher symmetry of space group P4_2/mnm."]}, "run_times": {"this_property": ["HSE06 single point, 2 runs (6 atoms): 7 s (54 k-points) and 8 s (175 k-points) on 16 vCPUs (AMD EPYC).", "HSE06+SOC single point (6 atoms, 54 k-points): 15 s on 16 vCPUs (AMD EPYC).", "Together these used 8.0 vCPU-minutes."]}}